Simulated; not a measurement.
{"formula": "BaSi4O9", "space_group": "P321", "property": "point defect", "of": {"defect": "interstitial O"}, "method": {"name": "DD-RSH-CAM supercell at one k-point, with the atoms held where r²SCAN left them after a search in PBEsol, and corrected for its size", "program": "VASP 6.6.1, with our DFT code for the band gap and the permittivities, and pydefect 0.10.1 for the correction"}, "notes": ["Charges from +2 to −2 were calculated, in a supercell of 126 atoms whose images lie 11.3 Å apart. There, at one mean-value k-point, away from Γ, VASP relaxed 20 defect structures with PBEsol, and then, with r²SCAN, the best at each charge that the defect held. A relaxation stops, often at its first step in the second functional, once it is predicted to gain under 4 meV more in the first or 8 meV in the second, and that gain is counted. One that runs out of steps may have up to 50 meV left. The size correction (after Kumagai and Oba) uses a static permittivity of 8.3 to 9.2 by axis.", "Each charge's spin was chosen at a k-point that splits degenerate levels, and in PBEsol unless another came close there, so a higher one may be the true one. Only its likeliest places were calculated, so a lower one may have been missed. Only the nearest neighbours are listed, so longer bonds may be left out.", "In our tests on nine oxides of Zn, Cd or main-group metals, DD-RSH-CAM's gap was always wider than the measured one, by 0.7 eV on average. So this gap may be too wide, and levels may lie nearer one edge or both than is given.", "The remaining notes are on the crystal's structure and ground state.", "The measured crystal that matches it was made under high pressure, and may be only metastable at normal pressure.", "A real form can lie above another if it is made at high pressure or temperature. DFT can also misrank two forms, as r²SCAN puts rutile above anatase, and hcp Co above bcc.", "The gap in r²SCAN is typically 20 to 30% too narrow, by our tests."], "caution": "Some of these results are doubtful; see the notes after them.", "values": {"host_band_gap_eV": 8.71, "stable_charges": [2, 0, -1, -2], "transition_levels": [{"charges": "+2/0", "above_valence_band_eV": 2.61, "below_conduction_band_eV": 6.1}, {"charges": "0/-1", "above_valence_band_eV": 5.1, "below_conduction_band_eV": 3.6}, {"charges": "-1/-2", "above_valence_band_eV": 6.55, "below_conduction_band_eV": 2.15}]}, "structure": {"cell": {"a": 11.266, "c": 4.487}, "sites": [["Ba", "3e", 0.3343, 0, 0], ["Si", "1a", 0, 0, 0], ["Si", "2d", "1/3", "2/3", 0.9032], ["Si", "3f", 0.8188, 0, 0.5], ["Si", "6g", 0.1477, 0.6649, 0.4125], ["O", "3f", 0.5289, 0, 0.5], ["O", "6g", 0.0713, 0.1491, 0.7657], ["O", "6g", 0.1114, 0.7863, 0.33], ["O", "6g", 0.186, 0.6018, 0.1308], ["O", "6g", 0.2586, 0.7406, 0.6759]], "relaxed_in": "r²SCAN", "starting_structure": "a measured one from the Crystallography Open Database"}, "ground_state": {"method": "r²SCAN", "program": "our DFT code", "energy_above_hull_meV_per_atom": 30, "magnetic_order": "none"}, "notes_on_the_results": {"notes": ["VASP then ran DD-RSH-CAM on five of the defect's structures and on the perfect cell, with the atoms held. Those are the states that were stable in r²SCAN or might become so, and the hybrid hasn't tested any other charge. The valence-band top is the perfect cell's highest level, moved by r²SCAN's step from its k-point to the true top, and the gap of 8.7 eV is DD-RSH-CAM's by our DFT code. DD-RSH-CAM's share of exact exchange falls from 100% at short range to 35% at long range, which is the inverse of the crystal's electronic permittivity, and is half way between at 0.3 Å.", "As the Fermi level rises through the gap, the defect's charge goes from +2 to 0, then −1, then −2. (+2/0) lies 2.61 eV above the valence-band top and 6.10 eV below the conduction-band bottom. It takes more than one electron at once (negative U), and there the charge +1 lies 0.16 eV higher. (0/−1) lies 5.10 eV above the valence-band top and 3.60 eV below the conduction-band bottom. (−1/−2) lies 6.55 eV above the valence-band top and 2.15 eV below the conduction-band bottom.", "Counting from the valence-band top, the study from r²SCAN's energies, in HSE06's gap of 6.5 eV, has (+2/0) at 1.03 eV; (0/−1) at 3.32 eV; (−1/−2) at 4.80 eV. That puts (+2/0) 5.42 eV, (0/−1) 3.13 eV and (−1/−2) 1.65 eV below HSE06's conduction-band bottom.", "At a charge of −2, it has 2 Ba at 2.26 Å and 4 O at 2.61 to 2.66 Å. At a charge of −1, with one unpaired electron and 92% of the atoms' spin on two O, it has 1 Si at 1.61 Å, and one O atom has moved 1.1 Å away from it. At a charge of 0, it has 1 O at 1.47 Å and 1 Si at 1.68 Å, and one O atom has moved 0.8 Å away from it. At a charge of +2, with two unpaired electrons and 97% of the atoms' spin on two O, it has 1 O at 1.24 Å, and 2 Si atoms have moved 0.8 Å away from it.", "At a charge of +2, DD-RSH-CAM leaves a force of 4.4 eV/Å, net of any in the perfect cell, on an atom, so that state might gain up to some tenths of an eV by relaxing.", "The remaining notes are on the crystal's structure and ground state.", "The crystal's relaxation began in space group P3 with 42 atoms in the primitive cell, and ended within 0.03 Å of the higher symmetry of space group P321.", "Another structure of this formula, one from the Materials Project in space group P-6c2, lies 21 meV per atom below the crystal."], "on_the_method": {"known_error": "This sort of defect wasn't checked systematically, but donors' levels deeper than 0.1 eV were 0.4 eV from measured ones on average, and anion vacancies' 0.2 eV."}}, "run_times": {"this_property": ["Our DFT code, r²SCAN DFPT permittivity and Born charges with their ground state (42 atoms, 20 k-points, further k-points of its own for the field's response): 3.2 min on 4 vCPUs (Intel Xeon Platinum 8124M).", "Our DFT code, RPA@r²SCAN dielectric matrix at one q-point with its ground state (42 atoms, 2 k-points, 2,058 empty bands, 150 eV screening cutoff): 2.1 min on 16 vCPUs (AMD EPYC).", "Our DFT code, DD-RSH-CAM single point (42 atoms, 20 k-points): 2.8 min on 16 vCPUs (AMD EPYC).", "Our DFT code, DD-RSH-CAM's screened stand-in single point with band energies (42 atoms, 20 k-points, bands at 1 k-point): 2.8 min on 16 vCPUs (AMD EPYC).", "Our DFT code, r²SCAN single point (42 atoms, 20 k-points): 67 s on 4 vCPUs (AMD EPYC 7R43).", "Our DFT code, HSE06 single point with band energies (42 atoms, 20 k-points, bands at 1 k-point): 3.0 min on 16 vCPUs (AMD EPYC).", "Our DFT code, r²SCAN single point with band energies (42 atoms, 45 k-points, bands at 4 k-points): 14 s on 16 vCPUs (AMD EPYC).", "Our DFT code, r²SCAN DFPT Γ-point phonons, permittivity and Born charges with their ground state (42 atoms, 20 k-points, further k-points of its own for the field's response): 2.5 min on 16 vCPUs (AMD EPYC).", "pydefect, finite-size charge corrections, 21 runs: 2 to 4 s each on 4 vCPUs, summing to 58 s.", "Its runs, timed or not, include those on the perfect crystal, and the semilocal search for the defect's structures."]}}